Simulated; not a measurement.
{"formula": "SmYbSe3", "space_group": "Cmcm", "property": "orbital make-up of the electronic states", "method": {"name": "r²SCAN+rVV10, with Löwdin's projections of the states", "program": "our DFT code", "known_error": "In our tests on 61 crystals, our DFT code and VASP agreed within 0.05 eV on a centre and 1 point on a share nine times in ten, but another choice of orbitals often changes a share by 10 to 60% of itself, and typically moves a centre by 0.1 eV, or by 0.3 for an early metal's d and 0.7 for a metal's p."}, "notes": ["Our DFT code projects the states on free atoms' orbitals, made orthogonal by Löwdin's method, and our own script averages over energy, so counts and shares are approximate.", "A shell's centre is the mean energy of the middle 80% of its filled states, over all its element's atoms, and its marks are the means around their 10% and 90% points. Its count includes its share of the bonds, so a formally empty shell has one too.", "Energies are from the Fermi level, and states are counted down to −12 eV, or −17 for Sm 5d, Yb 5d and Se 4p. A shell may have gaps between its marks, so its centre is a mean and needn't be a level. Weight in a distant band can pull a mark far out, and the centre too.", "Densities of states are of both spins, and are converged to about 5%, except beside narrow peaks and in dips. Those at the Fermi level are averaged over about 0.1 eV, so beside a steep edge they take in its tail.", "The rest of the states lies in shells that aren't named, such as most elements' outer s, or in no orbital, as between the atoms. Most metals' empty p shells aren't projected on, so their neighbours' counts and shares take in part of that weight.", "The d shells of Sm and Yb are wide enough to take in part of the neighbours' states, so their weight in the filled states and at the Fermi level can be too high.", "These states are calculated without spin–orbit coupling, which would split Se 4p and Yb 4f.", "The remaining notes are on the crystal's structure and ground state.", "Sm is calculated as trivalent, with its 4f electrons held in the core, so their moment and levels are left out. Its PAW file is pslibrary's, regenerated with an added f projector that was set by agreement with VASP.", "r²SCAN binds trivalent Yb too weakly, by about 0.6 eV for each Yb atom beyond its usual error, and divalent YbCl₂ by 0.4, in our tests against measurement. It also puts Yb's filled 4f levels too high, which narrows the gap of a compound of divalent Yb or closes it.", "The ground state's values with spin–orbit coupling are our DFT code's without it, plus the changes that VASP finds in r²SCAN, since our DFT code can't add it with our PAW files that hold 4f electrons in the core.", "r²SCAN+rVV10 can give a metal moments that are too large, or that the real one lacks, and can choose the wrong order."], "caution": "The crystal's structure or ground state is in some doubt; see the notes after the results.", "structure": {"cell": {"a": 3.988, "b": 13.066, "c": 9.853}, "sites": [["Sm", "4c", 0, 0.251, 0.25], ["Yb", "4a", 0, 0, 0], ["Se", "4c", 0, 0.9097, 0.25], ["Se", "8f", 0, 0.3541, 0.5676]], "relaxed_in": "r²SCAN+rVV10", "starting_structure": "a measured one from the Crystallography Open Database"}, "values": {"filled_shells": {"Sm 5d": {"electrons_per_atom": 1.8, "centre_eV": null, "lower_mark_eV": null, "upper_mark_eV": -0.9}, "Yb 5d": {"electrons_per_atom": 1.9, "centre_eV": null, "lower_mark_eV": null, "upper_mark_eV": -1.1}, "Yb 4f": {"electrons_per_atom": 13.4, "centre_eV": -1.39, "lower_mark_eV": -2.1, "upper_mark_eV": -0.7}, "Se 4p": {"electrons_per_atom": 4.6, "centre_eV": -2.04, "lower_mark_eV": -3.6, "upper_mark_eV": -0.6}}, "states_at_the_fermi_level_per_eV_per_atom": 0.33, "mean_states_per_eV_per_atom_in_ranges_from_the_fermi_level": {"−1.5 to 0 eV": 1.64, "−0.3 to 0 eV": 0.48, "0 to 0.3 eV": 0.58, "0 to 1.5 eV": 0.13}, "shares_at_the_fermi_level_percent": {"Yb 4f": 76, "Se 4p": 21, "Yb 5d": 1, "Sm 5d": 1, "the rest": 1}, "states_at_the_fermi_level_per_eV_per_atom_of_its_element": {"Sm 5d": 0.017, "Yb 5d": 0.021, "Yb 4f": 1.26, "Se 4p": 0.12}}, "ground_state": {"method": "r²SCAN+rVV10", "program": "our DFT code", "energy_above_hull_meV_per_atom": 41, "magnetic_order_without_the_4f_moments_of_Sm": "antiferromagnetic"}, "notes_on_the_results": {"notes": ["Part of Sm 5d lies far down, among the s bands, which pull its lower mark down to −9.9 eV, and can pull its centre too, which comes out at −2.78 eV, so neither is given as a value.", "Part of Yb 5d lies far down, among the s bands, which pull its lower mark down to −12.2 eV, and can pull its centre too, which comes out at −4.45 eV, so neither is given as a value.", "Within 1.5 eV of the Fermi level the density of states, per eV and atom and averaged over about 0.1 eV, is highest (4.01) at the lower end of that range. Unaveraged, it is under 0.002, as in a gap or a very light band, from about +0.59 to +1.44 eV.", "The remaining notes are on the crystal's structure and ground state.", "One compound that might be among its lowest competing phases, Sm₄Yb₁₁Se₂₂ (from the Materials Project, space group C2/m, with 37 atoms in its primitive cell), went uncalculated, so the energy above the hull may be too low.", "With an open 4f shell on Yb, the crystal may really have a gap: in our tests r²SCAN left none in NaYbS₂, to which HSE06 gave 2.2 eV.", "Spin–orbit coupling takes the ground state's density of states at the Fermi level from 0.33 to 0.49 per eV per atom."]}, "run_times": {"this_property": ["Our DFT code, r²SCAN+rVV10 single point with density of states (20 atoms, 120 k-points, 630-point k-mesh for the density of states, spin-polarised): 5.7 min on 16 vCPUs (AMD EPYC)."]}}